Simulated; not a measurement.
{"formula": "Ta2O5", "space_group": "Pbam", "property": "band gap under pressure", "method": {"name": "r²SCAN, from cells of slightly less and more volume with the shape and atoms relaxed, at 0 K", "program": "dft", "known_error": "In our tests of r²SCAN on nine mostly stiff crystals without moments, the gap's dE/d ln V was on average 1.0 eV from the measured one and its dE/dP 7 meV per GPa, though a soft crystal's error per GPa can be many times that."}, "notes": ["The slopes leave out spin–orbit coupling, which can change them.", "The remaining notes are on the crystal's structure and ground state.", "In a wide-gap oxide of Ti, V, Nb, Ta, Mo or W, the gap in r²SCAN is typically 0 to 15% below the measured edge of absorption, by our tests."], "caution": "The crystal's structure or ground state is in some doubt; see the notes after the results.", "structure": {"cell": {"a": 5.604, "b": 12.122, "c": 3.564}, "sites": [["Ta", "4g", 0.1473, 0.1424, 0], ["O", "2a", 0, 0, 0], ["O", "4g", 0.1173, 0.7718, 0], ["O", "4h", 0.2363, 0.6179, 0.5]], "relaxed_in": "r²SCAN", "starting_structure": "a calculated one from the Alexandria database"}, "values": {"gap_slope_with_pressure_meV_per_GPa": 84.5, "gap_slope_with_log_volume_eV": -1.83, "least_direct_gap_slope_with_log_volume_eV": -1.83, "hydrostatic_bulk_modulus_GPa": 21.6}, "ground_state": {"method": "r²SCAN", "program": "dft", "energy_above_hull_meV_per_atom": 114, "band_gap_eV": 3.56, "band_gap_with_spin_orbit_eV": 3.52, "magnetic_order": "none"}, "notes_on_the_results": {"notes": ["With 2% less and more volume (steps of 0.02 in ln V), and the shape and atoms relaxed, the pressure changes by +0.45 and −0.41 GPa, which is a bulk modulus of 21.6 GPa. Each 1% of volume changes a by 0.65%, b by 0.04% and c by 0.31%.", "The r²SCAN gap changes by +40 meV when squeezed and by −33 meV when stretched, so dE/d ln V is −1.83 eV and dE/dP is 84.5 meV per GPa.", "The gap stays direct, so the least direct gap has nearly the same slope.", "The remaining notes are on the crystal's structure and ground state.", "The crystal lies 114 meV per atom above another structure of this formula, one built by analogy with a form of Nb₂O₅, in space group C2/c.", "Another structure of this formula, one from the Materials Project in space group C2/m, lies 101 meV per atom below the crystal."]}, "run_times": {"this_property": ["r²SCAN relaxation in a fixed cell, 8 runs (14 atoms, 160 k-points): from 7 s (1 step) to 18 s (5 steps) on 16 vCPUs (AMD EPYC), summing to 1.7 min.", "r²SCAN single point with band energies, 3 runs (14 atoms, bands at 36 k-points): from 12 s to 14 s (both of those: 48 k-points) on 4 vCPUs (AMD EPYC), summing to 40 s.", "Together these used 30 vCPU-minutes."]}}